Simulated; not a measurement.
{"formula": "PbBi2Fe2TiO9", "space_group": "Cmm2", "property": "effective masses", "method": {"name": "r²SCAN+U without spin–orbit coupling or phonons, as the bare bands' conductivity masses, averaged over each edge's carriers at 300 K", "program": "The DFT code and BoltzTraP2 26.3.1", "known_error": "We have no test on magnets, whose masses depend strongly on the functional and the U."}, "notes": ["A carrier's mass is the harmonic mean over directions.", "The distance to the next band is the least at one k-point, among the states within 0.1 eV of the edge.", "Spin–orbit coupling on its heavy atoms can change the masses markedly.", "The moments are held in their order, which a real crystal may have lost at 300 K. Another order, even of nearly the same energy, can halve or double a heavy mass.", "These masses can depend strongly on the U, and with the same U two codes differed by a quarter in one of our tests. Real carriers in such a crystal may hop as small polarons, which are left out.", "Coordinates of k are in the reciprocal axes of the conventional cell.", "The remaining notes are on the crystal's structure and ground state.", "In our tests on oxides, the gap in r²SCAN with a U missed measured ones by 0.5 eV on average, and was about as often too wide as too narrow.", "With spin–orbit coupling a gap in r²SCAN+U is usually too narrow, so it needn't be nearer the real one than the gap without.", "r²SCAN+U can choose the wrong magnetic order, or give one to a crystal that really has none."], "structure": {"cell": {"a": 5.34, "b": 15.962, "c": 4.717}, "sites": [["Pb", "2a", 0, 0, 0], ["Bi", "4e", 0, 0.3265, 0.0266], ["Fe", "4e", 0, 0.1648, 0.4568], ["Ti", "2b", 0, 0.5, 0.4454], ["O", "2b", 0, 0.5, 0.8147], ["O", "4c", 0.25, 0.25, 0.3117], ["O", "4e", 0, 0.1806, 0.8424], ["O", "8f", 0.2439, 0.4157, 0.3226]], "relaxed_in": "r²SCAN+U (U = 2.5 eV on Fe and 1.4 eV on Ti)", "starting_structure": "a calculated one from the Alexandria database"}, "values": {"electron_mass_mₑ": 0.88, "electron_masses_by_direction_mₑ": {"along a": 0.73, "along c": 0.93, "along b": 1.1}, "electron_density_of_states_mass_mₑ": 0.72, "effective_density_of_conduction_states_at_300_K_per_cm3": 1.5e+19, "conduction_bottom_at": "zone-boundary point k = (0, 0, 0.5)", "distance_to_the_next_conduction_band_of_its_spin_eV": 0.13, "hole_mass_mₑ": 0.84, "hole_masses_by_direction_mₑ": {"along a": 0.59, "along b": 0.68, "along c": 2.5}, "hole_density_of_states_mass_mₑ": 1.5, "effective_density_of_valence_states_at_300_K_per_cm3": 4.7e+19, "valence_top_at": "zone-boundary point k = (0.5, 0.5, 0)", "distance_to_the_next_valence_band_of_its_spin_eV": 0.29}, "ground_state": {"method": "r²SCAN+U", "program": "dft", "energy_above_hull_meV_per_atom": 17, "magnetic_order": "antiferromagnetic"}, "run_times": {"this_property": ["r²SCAN+U single point with band energies, 5 runs (15 atoms, 192 k-points, spin-polarised): from 32 s (bands at 80 k-points) to 2.1 min (bands at 320 k-points) on 16 vCPUs (Intel Xeon), summing to 7.1 min.", "BoltzTraP2, band interpolation and Boltzmann transport (15 atoms, 12 bands, 575 irreducible k-points): 8 s on 4 vCPUs (AMD EPYC).", "Together these used 1.9 vCPU-hours."]}}